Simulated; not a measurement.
{"formula": "Sr5Si2Bi", "space_group": "I4/mcm", "property": "magnetic moments under pressure", "method": {"name": "r²SCAN, from cells of slightly less and more volume with the shape and atoms relaxed, at 0 K", "program": "dft", "known_error": "In our tests of r²SCAN on three strongly magnetic metals, the net moment's fall with pressure was within 12% of the measured one in two of them, but three times too small in YFe₂, and in 29 crystals whose d ln m/d ln V was 1 or more, another meta-GGA found no magnetic order in half, and typically differed by a factor of two in the rest."}, "notes": ["The values leave out spin–orbit coupling."], "caution": "The crystal's structure or ground state is in some doubt; see the notes after the results.", "values": {"log_moment_slope_with_log_volume": -0.32, "hydrostatic_bulk_modulus_GPa": 33.7}, "structure": {"cell": {"a": 8.307, "c": 15.767}, "sites": [["Sr", "4c", 0, 0, 0], ["Sr", "16l", 0.1707, 0.6707, 0.1385], ["Si", "8h", 0.3906, 0.8906, 0], ["Bi", "4a", 0, 0, 0.25]], "relaxed_in": "r²SCAN", "starting_structure": "a calculated one from the Alexandria database"}, "ground_state": {"method": "r²SCAN", "program": "dft", "energy_above_hull_meV_per_atom": 0, "magnetic_order": "ferromagnetic", "kind_of_order_is_decided_in_this_method": false}, "notes_on_the_results": {"notes": ["With 2% less and more volume (steps of 0.02 in ln V), and the shape and atoms relaxed, in the same magnetic order, the pressure changes by +0.70 and −0.65 GPa, which is a bulk modulus of 33.7 GPa. Each 1% of volume changes a by 0.28% and c by 0.44%.", "The integral of the spin density's size, which is 0.12 μB per atom, changes by +0.59% when squeezed and by −0.68% when stretched, so d ln m/d ln V is −0.32. The net moment changes by +0.005 and −0.006 μB per formula unit.", "The remaining notes are on the crystal's structure and ground state.", "The magnetic order is undecided, since a rougher run with opposed spins, which are slight within the atomic spheres, ended near or below parallel spins and wasn't followed up. DFT often gives a metal weak moments that the real one lacks, so this one's may not be real."]}, "run_times": {"this_property": ["r²SCAN relaxation in a fixed cell, 5 runs (16 atoms, 200 k-points, spin-polarised): from 20 s (2 steps) to 35 s (3 steps) on 16 vCPUs (AMD EPYC), summing to 2.5 min."]}}